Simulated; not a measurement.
{"formula": "BaGdO3", "space_group": "R-3c", "property": "optical response and colour of a metal", "method": {"name": "r²SCAN", "program": "dft", "known_error": "In our tests on 21 metals, its reflectance near 633 nm missed the measured one by 4 percentage points in the median, but by 19 to 28 in copper, TiN and AuAl₂, and in an earlier test by 38 in VN."}, "notes": ["The spectrum is that of independent particles, without local fields or spin–orbit coupling. The free electrons' damping isn't calculated, but taken as 0.1 eV. The transitions between bands are smeared by 0.1 eV, and their lifetimes, which would smooth peaks and dips, are left out.", "A reflectance is a flat surface's at normal incidence, and the colour is that of its mirror reflection in daylight. They and ε are means over polarisations. The film is free-standing and has that mean ε, and the sunlight is AM1.5G. The sphere is far smaller than the wavelength, and a value for a range is a mean over photon energy. The dip is the lowest clear local minimum from 390 to 750 nm, and its place is only rough.", "These are the figures of the magnetic order that is given, and can change much with that order. The plasma energy and colour can be far off if the moments are false. r²SCAN misplaces the f levels of Gd, so the transitions from or to them are unreliable.", "The lowest plasmon is taken as the first energy at which ε₁ rises through zero with an ε₂ under 2, or under 5 if that zero is sharp. The strongest peak of energy loss can lie far higher.", "The remaining notes are on the crystal's structure and ground state.", "Without a U, r²SCAN can turn an insulating oxide or halide with moments into a metal.", "r²SCAN can choose the wrong magnetic order in a metal."], "values": {"unscreened_plasma_energy_of_free_electrons_eV": 3.04, "polarisation_of_plasmon_and_onset": "none, as they are those of the mean ε", "lowest_plasmon_eV": 2.31, "interband_onset_eV": null, "width_of_clear_window_above_plasmon_eV": 3.47, "reflectance_percent": {"450 nm": 2, "550 nm": 44, "633 nm": 47, "650 nm": 48}, "permittivity_at_633_nm": {"ε1": -1.5, "ε2": 1.5}, "dip_in_reflectance": {"wavelength_nm": 490, "reflectance_percent": 0}, "interband_ε2": {"0.5 eV": 19, "0.75 eV": 15, "1 eV": 6.7, "1.25 eV": 4.1, "1.5 eV": 2.5, "2 eV": 1.3, "3 eV": 0.38, "5 eV": 0.01}, "plasmonic_quality_−ε1/ε2_at_633_nm": 1.0, "colour_CIELAB": {"L*": 65, "a*": 13, "b*": 88, "C*": 89}, "sunlight_absorbed_by_an_opaque_piece_percent": 52, "daylight_through_a_10_nm_film_percent": 93, "width_of_hyperbolic_range_eV": 0.0, "absorption_of_a_small_sphere_in_water_um2_per_um3": {"400 to 700 nm": 18, "700 to 1350 nm": 36}, "mean_interband_ε2_from_800_to_2500_nm": 9.3}, "structure": {"cell": {"a": 6.223, "c": 14.969}, "sites": [["Ba", "6a", 0, 0, 0.25], ["Gd", "6b", 0, 0, 0], ["O", "18e", 0.4358, 0, 0.25]], "relaxed_in": "r²SCAN", "starting_structure": "a calculated one from the Alexandria database"}, "ground_state": {"method": "r²SCAN", "program": "dft", "energy_above_hull_meV_per_atom": 122, "magnetic_order": "ferromagnetic"}, "notes_on_the_results": {"notes": ["The free electrons' plasma energy is 3.04 eV (3.0 across c and 3.1 along c). With the transitions between bands, the lowest plasmon lies at 2.31 eV, where the mean ε₁ rises through zero and ε₂, with the free electrons' part, is 0.28. By axis, the lowest plasmons are: 2.31 eV across c and 2.33 eV along c.", "Up to 8 eV, the mean ε₂ of the transitions between bands has local peaks of 21 at 0.6 eV and 0.41 at 2.9 eV. It is already over 1 at 0.3 eV, the lowest energy that is looked at, so no onset is given. But it falls under 1 higher up. Counting only energies below 5 eV, it stays there longest from 2.07 eV, and that stretch ends at 5.79 eV. It stays under 1 from the plasmon up to 5.79 eV, which is a clear window of 3.47 eV.", "Between 0.5 and 5 eV, a small sphere of it in water absorbs with its most prominent peak at 1.66 eV, where its cross-section for each volume is 76 μm² per μm³ and ε is −3.0 + 2.1i for the polarisation that absorbs most. The sphere's plasmon needs ε₁ near −3.5 and a small ε₂."]}, "run_times": {"this_property": ["r²SCAN single point with independent-particle optics (10 atoms, 8×8×8 k-mesh, 85 empty bands, spin-polarised): 12 min on 16 vCPUs (AMD EPYC)."]}}